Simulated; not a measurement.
{"formula": "Pt2Cu3Au", "space_group": "P4/mmm", "property": "relaxed structure and formation energy", "method": {"name": "r²SCAN", "program": "dft", "known_error": "On alloys and other crystals with few anions or none in our tests, it missed measured formation enthalpies by 0.05 eV per atom and volumes by 1.5% on average. Its competing phases and elements may have used any of our builds. Put on one zero, their energies agreed within 0.13 meV per atom in nine of ten, but about one magnetic run in fifty ended in another state."}, "notes": ["A learned potential took the relaxation's first steps, and DFT finished it. No distortion of lower symmetry was looked for, except any that an order of spins or orbitals brings, so the crystal may be unstable against one.", "The values with spin–orbit coupling rest on a further run, with no atom moved. All the others leave it out.", "The hull is built from a list of measured and predicted phases of these elements, in the same method. Most of those were relaxed by a learned potential and then loosely by DFT, which in a few left the potential's cell as it was.", "In our tests the cohesive energies of 22 transition metals missed by 0.4 eV per atom on average, and a compound carries its elements' errors in proportion.", "The states at the Fermi level are averaged over about 0.1 eV.", "A label such as Cu1 counts that element's sites, in the structure's order.", "The formation energy is relative to fcc Pt, fcc Cu and fcc Au.", "Our list of phases has no other structure of this formula, so none was compared."], "values": {"formation_energy_eV_per_atom": -0.141, "energy_above_hull_meV_per_atom": 10, "cohesive_energy_eV_per_atom": 4.55, "band_gap_eV": 0.0, "states_at_fermi_level_per_eV_per_atom": 0.4, "unenhanced_sommerfeld_coefficient_mJ_per_K2_per_mol_of_atoms": 0.94, "density_g_per_cm3": 15.61, "volume_Å3_per_atom": 13.79, "magnetic_order": "none", "formation_energy_with_spin_orbit_eV_per_atom": -0.134, "band_gap_with_spin_orbit_eV": 0.0, "states_at_fermi_level_with_spin_orbit_per_eV_per_atom": 0.44, "dimensions_of_bonding": 3, "is_polar": false, "nearest_neighbours_Å": {"Pt–Cu": 2.62, "Cu–Au": 2.7}, "neighbours": {"Pt": "8 Cu (4 at 2.62 and 4 at 2.63 Å) and 4 Pt at 2.79 Å [cuboctahedron]", "Cu1": "8 Pt at 2.63 Å and 4 Cu at 2.79 Å [cuboctahedron]", "Cu2": "4 Pt at 2.62 Å, 4 Au at 2.70 Å and 4 Cu at 2.79 Å [cuboctahedron]", "Au": "8 Cu at 2.70 Å and 4 Au at 2.79 Å [cuboctahedron]"}, "shortest_distances_of_other_pairs_Å": {"Pt–Au": 3.56}, "lowest_mixture_of_other_formulas": [{"formula": "PtCu2Au", "space_group": "Cmmm", "share_of_atoms": 0.667, "formation_energy_eV_per_atom": -0.135, "structure_is_from": "Alexandria"}, {"formula": "PtCu", "space_group": "R-3m", "share_of_atoms": 0.333, "formation_energy_eV_per_atom": -0.184, "structure_is_from": "the Materials Project"}], "energy_above_that_mixture_meV_per_atom": 10}, "structure": {"cell": {"a": 2.794, "c": 10.598}, "sites": [["Pt", "2g", 0, 0, 0.1638], ["Cu", "1c", 0.5, 0.5, 0], ["Cu", "2h", 0.5, 0.5, 0.3263], ["Au", "1b", 0, 0, 0.5]], "relaxed_in": "r²SCAN", "before_relaxation": {"source": "a calculated one from the Alexandria database", "space_group": "P4/mmm", "cell": {"a": 2.793, "c": 10.984}, "sites": [["Pt", "2g", 0, 0, 0.1637], ["Cu", "1c", 0.5, 0.5, 0], ["Cu", "2h", 0.5, 0.5, 0.3257], ["Au", "1b", 0, 0, 0.5]]}}, "notes_on_the_results": {"notes": ["No lower state came from starting with parallel or opposed spins."]}, "run_times": {"relaxation_and_ground_state": ["The learned potential PET-MAD, first guess at the structure, which DFT may not use (6 atoms): 18 s on 4 vCPUs (AMD EPYC).", "r²SCAN single point, 12 runs: from 7 s (6 atoms, 392 k-points, light settings) to 29 s (12 atoms, 200 k-points, spin-polarised, light settings) on 4 vCPUs (AMD EPYC), summing to 3.0 min.", "r²SCAN relaxation (6 atoms, 484 k-points, 6 steps): 17 s on 4 vCPUs (AMD EPYC).", "r²SCAN relaxation (6 atoms, 1,014 k-points, 5 steps): 9 s on 16 vCPUs (AMD EPYC).", "r²SCAN single point with band energies (6 atoms, 512 k-points, bands at 255 k-points): 23 s on 4 vCPUs (AMD EPYC).", "r²SCAN single point with density of states (6 atoms, 363 k-points, 2,904-point k-mesh for the density of states): 10 s on 4 vCPUs (AMD EPYC).", "r²SCAN+SOC single point with density of states (6 atoms, 363 k-points, 2,904-point k-mesh for the density of states): 22 s on 16 vCPUs (AMD EPYC).", "Together these used 25 vCPU-minutes."]}}